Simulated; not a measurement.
{"formula": "Y5Mg13Cu5", "space_group": "Cmcm", "property": "relaxed structure and formation energy", "method": {"name": "r²SCAN", "program": "dft", "known_error": "On alloys and other crystals with few anions or none in our tests, it missed measured formation enthalpies by 0.05 eV per atom and volumes by 1.5% on average. Its competing phases and elements may have used any of our builds. Put on one zero, their energies agreed within 0.13 meV per atom in nine of ten, but about one magnetic run in fifty ended in another state."}, "notes": ["A learned potential took the relaxation's first steps, and DFT finished it. No distortion of lower symmetry was looked for, except any that an order of spins or orbitals brings, so the crystal may be unstable against one.", "The hull is built from a list of measured and predicted phases of these elements, in the same method. Most of those were relaxed by a learned potential and then loosely by DFT, which in a few left the potential's cell as it was.", "In our tests the cohesive energies of 22 transition metals missed by 0.4 eV per atom on average, and a compound carries its elements' errors in proportion.", "The states at the Fermi level are averaged over about 0.1 eV.", "A label such as Y1 counts that element's sites, in the structure's order.", "The formation energy is relative to hcp Y (ferromagnetic in r²SCAN, unlike the real metal; the moments lower that metal by about 40 meV per Y atom), hcp Mg and fcc Cu.", "Our list of phases has no other structure of this formula, so none was compared."], "values": {"formation_energy_eV_per_atom": -0.157, "energy_above_hull_meV_per_atom": 0, "cohesive_energy_eV_per_atom": 2.87, "band_gap_eV": 0.0, "states_at_fermi_level_per_eV_per_atom": 0.54, "unenhanced_sommerfeld_coefficient_mJ_per_K2_per_mol_of_atoms": 1.28, "density_g_per_cm3": 3.57, "volume_Å3_per_atom": 21.8, "magnetic_order": "none", "dimensions_of_bonding": 3, "is_polar": false, "nearest_neighbours_Å": {"Mg–Cu": 2.7, "Y–Cu": 2.94}, "neighbours": {"Y1": "5 Cu (4 at 2.97 and 1 at 2.98 Å) and 8 Mg (4 at 3.31, 2 at 3.35 and 2 at 3.44 Å)", "Y2": "3 Cu (2 at 2.94 and 1 at 3.08 Å) and 10 Mg at 3.30 to 3.72 Å", "Y3": "4 Cu (2 at 2.99 and 2 at 3.02 Å) and 9 Mg at 3.23 to 3.73 Å", "Mg1": "2 Cu at 2.87 Å, 6 Mg (4 at 3.06 and 2 at 3.40 Å) and 4 Y at 3.42 Å [distorted cuboctahedron]", "Mg2, Mg3 and Mg7": "2 Cu at 2.70 to 2.81 Å, 6 Mg at 2.98 to 3.34 Å and 4 Y at 3.35 to 3.72 Å", "Mg4": "4 Cu (2 at 2.71, 1 at 2.78 and 1 at 2.86 Å), 2 Mg at 3.09 and 3.12 Å and 6 Y (2 at 3.23, 2 at 3.30 and 2 at 3.31 Å)", "Mg5": "1 Cu at 2.78 Å, 8 Mg (2 at 3.09, 4 at 3.11 and 2 at 3.40 Å) and 2 Y at 3.41 Å", "Mg6": "1 Cu at 2.82 Å, 9 Mg at 3.10 to 3.40 Å and 2 Y at 3.42 Å [cuboctahedron]", "Mg8": "2 Cu at 2.72 Å (97° apart), 7 Mg at 3.06 to 3.31 Å and 3 Y (1 at 3.41, 1 at 3.44 and 1 at 3.73 Å)", "Cu1": "6 Mg (2 at 2.70 and 4 at 2.71 Å) and 3 Y (1 at 2.98 and 2 at 3.08 Å)", "Cu2 and Cu3": "5 Mg at 2.71 to 2.87 Å and 4 Y at 2.94 to 3.02 Å"}, "shortest_distances_of_other_pairs_Å": {"Y–Y": 3.76}, "lowest_mixture_of_other_formulas": [{"formula": "Y5Mg16Cu5", "space_group": "Cmcm", "share_of_atoms": 0.707, "formation_energy_eV_per_atom": -0.143, "structure_is_from": "the Materials Project"}, {"formula": "Y5Mg8Cu5", "space_group": "Pmma", "share_of_atoms": 0.293, "formation_energy_eV_per_atom": -0.181, "structure_is_from": "the Materials Project"}], "energy_above_that_mixture_meV_per_atom": -3}, "structure": {"cell": {"a": 4.07, "b": 19.167, "c": 25.705}, "sites": [["Y", "4c", 0, 0.445, 0.25], ["Y", "8f", 0, 0.3252, 0.6436], ["Y", "8f", 0, 0.485, 0.1064], ["Mg", "4a", 0, 0, 0], ["Mg", "4c", 0, 0.1931, 0.25], ["Mg", "4c", 0, 0.8064, 0.25], ["Mg", "8f", 0, 0.0542, 0.1893], ["Mg", "8f", 0, 0.1497, 0.5712], ["Mg", "8f", 0, 0.2326, 0.0456], ["Mg", "8f", 0, 0.3154, 0.1576], ["Mg", "8f", 0, 0.3832, 0.5171], ["Cu", "4c", 0, 0.6005, 0.25], ["Cu", "8f", 0, 0.0927, 0.6706], ["Cu", "8f", 0, 0.0958, 0.0856]], "relaxed_in": "r²SCAN", "before_relaxation": {"source": "a calculated one from the Materials Project", "space_group": "Cmcm", "cell": {"a": 4.154, "b": 19.047, "c": 25.548}, "sites": [["Y", "4c", 0, 0.4444, 0.25], ["Y", "8f", 0, 0.3252, 0.6438], ["Y", "8f", 0, 0.4842, 0.106], ["Mg", "4a", 0, 0, 0], ["Mg", "4c", 0, 0.1934, 0.25], ["Mg", "4c", 0, 0.8056, 0.25], ["Mg", "8f", 0, 0.0534, 0.189], ["Mg", "8f", 0, 0.1498, 0.571], ["Mg", "8f", 0, 0.2328, 0.0458], ["Mg", "8f", 0, 0.3145, 0.1577], ["Mg", "8f", 0, 0.3831, 0.517], ["Cu", "4c", 0, 0.6004, 0.25], ["Cu", "8f", 0, 0.0933, 0.6706], ["Cu", "8f", 0, 0.0956, 0.0854]]}}, "notes_on_the_results": {"notes": ["The relaxed crystal is itself among the listed phases, one from the Materials Project, and the Materials Project or the COD lists a sample in its space group.", "No lower state came from starting with parallel or opposed spins."]}, "run_times": {"relaxation_and_ground_state": ["The learned potential PET-MAD, first guess at the structure, which DFT may not use (46 atoms): 15 s on 4 vCPUs (AMD EPYC).", "r²SCAN single point, 14 runs: from 24 s (46 atoms, 40 k-points, light settings) to 2.5 min (92 atoms, 20 k-points, spin-polarised, light settings) on 16 vCPUs (AMD EPYC), summing to 14 min.", "r²SCAN relaxation (46 atoms, 40 k-points, 5 steps): 59 s on 16 vCPUs (AMD EPYC).", "r²SCAN single point with band energies (46 atoms, 48 k-points, bands at 88 k-points): 75 s on 16 vCPUs (AMD EPYC).", "Together these used 4.2 vCPU-hours."]}}